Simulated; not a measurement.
{"formula": "Ra2US6", "space_group": "P4_2/nmc", "property": "electric field gradients and quadrupole couplings", "method": {"name": "r²SCAN+rVV10", "program": "dft", "known_error": "In our tests on 74 crystals, none a known magnet or with a U, 83 quadrupole couplings lay typically 10% from the measured ones, but small ones can be far off, and in four salts with nearly degenerate d orbitals Fe's Mössbauer splittings were mostly 1.6 to 3 times too large."}, "notes": ["The gradients are for atoms at rest. Vzz is the tensor's principal value of largest size. A coupling is the size of eQVzz/h, for the isotope's tabulated quadrupole moment Q (Stone, IAEA, INDC(NDS)-0833, 2021). A site's number counts its element's sites in the structure's order.", "Spin–orbit coupling is left out, which can move the gradients at and beside U. In our tests it moved some heavy elements' by next to nothing, and Bi's in Bi₂Se₃ by over half.", "We haven't compared a gradient at Ra with measurement, so the known error doesn't cover it.", "The remaining notes are on the crystal's structure and ground state.", "Nearly all the compounds of Ra from which the hull is built are copies of like elements' compounds, so a missing competing phase is likelier than usual.", "A partly filled 5f shell has several states in r²SCAN, and a calculation can end in one that is up to 0.1 eV per atom above the lowest, with another gap and another ranking of the magnetic orders.", "The ground state's moments on uranium are the spins alone, without the orbital moments that spin–orbit coupling brings. The real moments on uranium, and their order, may be quite different, or they may vanish.", "r²SCAN puts the filled 5f levels of uranium too high and the empty ones too low, so the real gap may be much wider than r²SCAN's.", "With spin–orbit coupling a gap in r²SCAN+rVV10 is usually too narrow, so it needn't be nearer the real one than the gap without.", "r²SCAN+rVV10 can choose the wrong magnetic order, or give one to a crystal that really has none."], "caution": "Some of these results are doubtful; see the notes after them.", "structure": {"origin_choice": 2, "cell": {"a": 5.53, "c": 15.978}, "sites": [["Ra", "4c", 0.75, 0.25, 0.1163], ["U", "2a", 0.75, 0.25, 0.75], ["S", "4d", 0.25, 0.25, 0.2299], ["S", "8g", 0.25, 0.5623, 0.4143]], "relaxed_in": "r²SCAN+rVV10", "starting_structure": "a guess, made by putting other elements into another crystal's structure, with its cell estimated from like compounds, by learned potentials and a fit to DFT's volumes"}, "values": {"sites": {"Ra": {"Vzz_1e21_V_per_m2": 15.2, "asymmetry": 0.33}, "U": {"Vzz_1e21_V_per_m2": null}, "S1": {"Vzz_1e21_V_per_m2": -2.16, "asymmetry": 0.68, "Vzz_axis": "along c", "isotope": "33S", "quadrupole_coupling_size_MHz": 3.62, "highest_NQR_line_MHz": 1.94}, "S2": {"Vzz_1e21_V_per_m2": 25.6, "asymmetry": 0.23, "Vzz_axis": "towards a neighbouring S", "isotope": "33S", "quadrupole_coupling_size_MHz": 43.0, "highest_NQR_line_MHz": 21.7}}}, "ground_state": {"method": "r²SCAN+rVV10", "program": "dft", "energy_above_hull_meV_per_atom": 0, "magnetic_order": "ferromagnetic", "kind_of_order_is_decided_in_this_method": false}, "notes_on_the_results": {"notes": ["In 10²¹ V/m², Vzz comes out as −10.8 (asymmetry 0.96) at U. That isn't given as a value, since the f shell may be partly filled, and this calculation can't be relied on for which of its orbitals are filled.", "By Löwdin's projections, S1's p orbital along the axis of Vzz holds 1.61 electrons, and the two across it 1.52 each on average; S2's p orbital along the axis of Vzz holds 1.04 electrons, and the two across it 1.67 each on average. These counts move charge from anions to cations, so they compare only between sites with like neighbours, and to about 0.03 electron. In our tests such counts followed large changes of a gradient, but not always those of about 10%.", "The gradients are those of the magnetic state, whose order, uneven filling of the orbitals or slight distortion can give a site a gradient or an asymmetry that the structure's symmetry forbids. Where it makes a site's atoms differ, the largest is given. Vzz runs from −2.16 to −1.77 at S1. An NQR line leaves out the hyperfine field of that order, which would split it.", "Where the asymmetry is near 1, Vzz's sign and axis say little.", "The remaining notes are on the crystal's structure and ground state.", "The magnetic order is undecided, since the lowest states are too close to rank with confidence.", "A distortion to a lower symmetry strains the crystal by up to 0.6% and shifts atoms by up to 0.02 Å, which is averaged out in the structure that is given."]}, "run_times": {"this_property": ["r²SCAN+rVV10 single point with electric field gradients (18 atoms, 100 k-points, spin-polarised): 97 s on 16 vCPUs (Intel Xeon).", "r²SCAN+rVV10 single point (18 atoms, 100 k-points, spin-polarised): 1.7 min on 16 vCPUs (Intel Xeon).", "Together these used 53 vCPU-minutes."]}}